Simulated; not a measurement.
{"formula": "C5H12AlN", "space_group": "P2_1/c", "property": "band gap under pressure", "method": {"name": "r²SCAN+rVV10, from cells of slightly less and more volume with the shape and atoms relaxed, at 0 K", "program": "dft", "known_error": "In our tests of r²SCAN on nine mostly stiff crystals without moments, the gap's dE/d ln V was on average 1.0 eV from the measured one and its dE/dP 7 meV per GPa, though a soft crystal's error per GPa can be many times that."}, "notes": ["Its molecules, chains or layers are only weakly bound to one another, so the modulus, and any slope per GPa, is rough.", "The remaining notes are on the crystal's structure and ground state.", "In a crystal of molecules, the gap in r²SCAN+rVV10 was typically 35 to 45% narrower than by G₀W₀ in our tests."], "values": {"gap_slope_with_pressure_meV_per_GPa": -235, "gap_slope_with_log_volume_eV": 2.14, "least_direct_gap_slope_with_log_volume_eV": 1.59, "hydrostatic_bulk_modulus_GPa": 9.1}, "structure": {"cell": {"a": 8.655, "b": 5.939, "c": 12.66, "beta": 92.84}, "sites": [["N", "4e", 0.1024, 0.0231, 0.4206], ["H", "4e", 0.0611, 0.6979, 0.3586], ["H", "4e", 0.0935, 0.5936, 0.7624], ["H", "4e", 0.1576, 0.2065, 0.8201], ["H", "4e", 0.1714, 0.1441, 0.9571], ["H", "4e", 0.1537, 0.656, 0.5746], ["H", "4e", 0.2142, 0.0947, 0.6397], ["H", "4e", 0.3181, 0.6534, 0.2812], ["H", "4e", 0.338, 0.7093, 0.418], ["H", "4e", 0.3719, 0.0515, 0.2399], ["H", "4e", 0.4064, 0.1233, 0.4795], ["H", "4e", 0.4315, 0.1712, 0.8816], ["H", "4e", 0.4768, 0.0543, 0.6757], ["Al", "4e", 0.1182, 0.5803, 0.0668], ["C", "4e", 0.1319, 0.6551, 0.8414], ["C", "4e", 0.1954, 0.2274, 0.3983], ["C", "4e", 0.3022, 0.717, 0.841], ["C", "4e", 0.3677, 0.1755, 0.3993], ["C", "4e", 0.4004, -0.0102, 0.3202]], "relaxed_in": "r²SCAN+rVV10", "starting_structure": "a measured one from the Crystallography Open Database"}, "ground_state": {"method": "r²SCAN+rVV10", "program": "dft", "energy_above_hull_meV_per_atom": 210, "band_gap_eV": 5.38, "magnetic_order": "none"}, "notes_on_the_results": {"notes": ["With 2% less and more volume (steps of 0.02 in ln V), and the shape and atoms relaxed, the pressure changes by +0.20 and −0.17 GPa, which is a bulk modulus of 9.1 GPa. Each 1% of volume changes a by 0.30%, b by 0.33% and c by 0.35%, and the angles too.", "The r²SCAN+rVV10 gap changes by −44 meV when squeezed and by +41 meV when stretched, so dE/d ln V is 2.14 eV and dE/dP is −234.9 meV per GPa.", "The least direct gap changes by −33 meV when squeezed and by +31 meV when stretched, so its dE/d ln V is 1.59 eV and its dE/dP is −174.1 meV per GPa.", "The remaining notes are on the crystal's structure and ground state.", "Its volume ends 6% smaller than in the measured structure from which it began. The calculation leaves out thermal and zero-point expansion."]}, "run_times": {"this_property": ["r²SCAN+rVV10 relaxation in a fixed cell, 9 runs (76 atoms, 60 k-points): from 21 s (1 step) to 82 s (6 steps) on 16 vCPUs (Intel Xeon), summing to 7.0 min.", "r²SCAN+rVV10 single point with band energies, 3 runs (76 atoms, 18 k-points): from 15 s (bands at 27 k-points) to 23 s (bands at 28 k-points) on 16 vCPUs (Intel Xeon), summing to 56 s.", "Together these used 2.1 vCPU-hours."]}}